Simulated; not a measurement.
{"formula": "FePd5Au6", "space_group": "Immm", "property": "magnetic ground state among collinear orders", "method": {"name": "r²SCAN", "program": "dft", "known_error": "On metals of V to Ni other than oxides and halides in our tests, it told rightly whether a magnet has a net moment or is an antiferromagnet in 82 of 96, made strong magnets' net moments 14% too large on average, and gave moments to 13 of 22 that have no magnetic order. Its competing phases and elements may have used any of our builds. Put on one zero, their energies agreed within 0.13 meV per atom in nine of ten, but about one magnetic run in fifty ended in another state."}, "notes": ["The moments are spins alone, and a site's is that within a sphere whose radius is about 0.4 of its atom's shortest bond.", "A label such as Pd2 counts that element's sites, in the structure's order.", "The values with spin–orbit coupling rest on a further run, with no atom moved and the spins started along c. All the others leave it out.", "Moments that are too large can reverse the polarisation's sign, as they do in iron.", "r²SCAN puts the magnetic metals Cr, Fe and Co too low in energy beside many of their compounds, so one that has been made can seem unstable, most of all where that element is among its competing phases.", "In our tests r²SCAN made most magnetic metals' net moments too large, a few by over half. A weak moment can be several times too large, and even a large one may not be real."], "caution": "Some of these results are doubtful; see the notes after them.", "structure": {"cell": {"a": 3.984, "b": 8.056, "c": 11.978}, "sites": [["Fe", "2a", 0, 0, 0], ["Pd", "2d", 0.5, 0, 0.5], ["Pd", "4i", 0, 0, 0.33], ["Pd", "4j", 0.5, 0, 0.1557], ["Au", "4h", 0, 0.246, 0.5], ["Au", "8l", 0, 0.2505, 0.1663]], "relaxed_in": "r²SCAN", "starting_structure": "a calculated one from the Alexandria database"}, "values": {"magnetic_order": "ferromagnetic", "kind_of_order_is_decided_in_this_method": true, "net_moment_μB_per_formula_unit": 4.15, "magnetisation_T": 0.25, "site_moments_μB": {"Fe": 3.58, "Pd2": 0.04, "Pd3": 0.19, "Au1": 0.04, "Au2": 0.03}, "spin_polarisation_at_fermi_level_percent": -39, "with_spin_orbit": {"sizes_of_spin_moments_μB": {"Fe": 3.56, "Pd": {"from": 0.01, "to": 0.17}}, "net_spin_moment_μB_per_formula_unit": 4.05}, "without_it_on_the_same_k_points": {"sizes_of_spin_moments_μB": {"Fe": 3.56, "Pd": {"from": 0.01, "to": 0.18}}, "net_spin_moment_μB_per_formula_unit": 4.07}, "list_of_orders": [{"order": "parallel spins", "energy_meV_per_magnetic_atom": 0}, {"order": "spins opposed in none of the Fe–Fe pairs at 3.98 Å and 3/4 at 7.50 Å", "energy_meV_per_magnetic_atom": 10.7}, {"order": "spins opposed in none of the Fe–Fe pairs at 3.98 Å and all at 7.50 Å", "energy_meV_per_magnetic_atom": 11.6}, {"order": "spins opposed in none of the Fe–Fe pairs at 3.98 Å and half at 7.50 Å", "energy_meV_per_magnetic_atom": 14.1}, {"order": "spins opposed in all of the Fe–Fe pairs at 3.98 Å and half at 7.50 Å", "energy_meV_per_magnetic_atom": 49}]}, "ground_state": {"method": "r²SCAN", "program": "dft", "energy_above_hull_meV_per_atom": 36}, "notes_on_the_results": {"notes": ["By their coarse meshes of k-points, the list's energies can be several meV off.", "The polarisation is averaged over about 0.1 eV, and is negative since it favours the minority spin.", "This is the lowest state found from six collinear starts. The list's distances and energies, per Fe, are from rougher runs with fewer k-points, on the structure relaxed from parallel spins. With the two compared states relaxed and with the full k-points, the best other state (spins opposed in none of the pairs at 3.98 Å and all at 7.50 Å) lies 6.4 meV per Fe higher. The list leaves out the state without moments, which lies at +2530."]}}